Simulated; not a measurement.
{"formula": "Ba3Ga2O6", "space_group": "I4/mmm", "property": "quasiparticle band gap", "method": {"name": "G₀W₀ from r²SCAN, without phonons or spin–orbit coupling, but for the values that name the coupling", "program": "dft", "known_error": "In our tests on 25 oxides such as SnO₂, CaO and LaAlO₃, G₀W₀ from r²SCAN missed 12 measured band gaps by 0.4 eV on average, either way, and lay 0.3 above 13 edges of absorption."}, "notes": ["For the gap with spin–orbit coupling, each band edge is moved as the coupling moves it in r²SCAN.", "Excitons absorb light below this gap: by some tens of meV in a covalent semiconductor, by up to several tenths of an eV in an oxide, and by 1 to 4 eV where molecular ions or separate groups, such as NO₂⁻ or VO₄³⁻, hold them.", "The DFT code gives the quasiparticle levels, and our own scripts extrapolate them in plane waves and k-points and interpolate them onto a denser mesh of k-points.", "Coordinates of k are in the reciprocal axes of the conventional cell."], "values": {"band_gap_eV": 2.66, "gap_type": "indirect", "valence_top_at": "zone-boundary point k = (0.5, 0.5, 0.5)", "conduction_bottom_at": "Γ", "least_direct_gap_eV": 3.28, "least_direct_gap_at": "Γ", "numerical_error_eV": 0.09, "quasiparticle_weight_at_valence_top": 0.75, "quasiparticle_weight_at_conduction_bottom": 0.82, "gap_between_the_same_states_in_r²SCAN_eV": 1.38, "gap_between_the_same_states_with_bare_exchange_eV": 10.1, "band_gap_with_spin_orbit_eV": 2.66, "least_direct_gap_with_spin_orbit_eV": 3.25}, "structure": {"cell": {"a": 3.962, "c": 21.65}, "sites": [["Ba", "2a", 0, 0, 0], ["Ba", "4e", 0, 0, 0.182], ["Ga", "4e", 0, 0, 0.3947], ["O", "4e", 0, 0, 0.3084], ["O", "8g", 0, 0.5, 0.0873]], "relaxed_in": "r²SCAN", "starting_structure": "a calculated one from the Open Quantum Materials Database"}, "ground_state": {"method": "r²SCAN", "program": "dft", "energy_above_hull_meV_per_atom": 80, "band_gap_eV": 1.38, "magnetic_order": "none"}, "notes_on_the_results": {"notes": ["On 147 k-points, with the screening and the empty bands cut off at 100 eV, G₀W₀'s gap is an unconverged 2.26 eV. Extrapolating the mesh, from 72 and 147 points, changes that by +0.01 eV. Extrapolating the basis, by runs with harder PAW files and cutoffs of up to 260 eV on a coarser mesh, and by a remainder that is fitted to higher cutoffs in small cells, changes it by +0.39 eV. An edge lies between the mesh's points, where the correction is interpolated. The numerical error is about ±0.09 eV, mostly from the basis.", "Spin–orbit coupling changes r²SCAN's gap by under 0.02 eV."]}, "run_times": {"this_property": ["G₀W₀@r²SCAN quasiparticle energies with their ground state, 3 runs (11 atoms): from 23 s (72 k-points, 432 bands, 100 eV screening cutoff) to 1.7 min (147 k-points, 432 bands, 100 eV screening cutoff) on 16 vCPUs (Intel Xeon), summing to 3.2 min.", "G₀W₀@r²SCAN quasiparticle energies with their ground state, 3 runs (11 atoms, 16 k-points): from 33 s (432 bands, 100 eV screening cutoff) to 3.0 min (872 bands, 165 eV screening cutoff) on 4 vCPUs (Intel Xeon), summing to 4.2 min.", "r²SCAN single point with band energies, 2 runs (11 atoms, 64 k-points): 7 s (bands at 1 k-point) and 8 s (bands at 31 k-points) on 4 vCPUs (Intel Xeon).", "r²SCAN+SOC single point with band energies (11 atoms, 64 k-points, with a search for the band edges over many further k-points): 9 s on 16 vCPUs (AMD EPYC).", "Together these used 72 vCPU-minutes."]}}